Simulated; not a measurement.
{"formula": "CuCoTeO6", "space_group": "Pc", "property": "infrared spectrum", "method": {"name": "r²SCAN+U (U = 2.3 eV on Co), from the harmonic vibrations at Γ and the Born charges, with those charges from Berry phases, and with the electronic permittivity in HSE06", "program": "dft", "known_error": "In our tests of r²SCAN on 200 measured infrared and Raman lines of 41 crystals, half of the frequencies were within 1.6% and nine in ten within 7%, soft ones worst, but no intensity was compared with a measurement; none of those tests was on a magnet."}, "notes": ["In our tests HSE06's electronic permittivity was 5% below the measured one in MnO, and 7 to 25% below PBEsol+U's in four oxides.", "By symmetry, the optical modes are 25A′ + 26A″, seen in both Raman and infrared spectra.", "Only a few kinds of bond are examined in naming a mode's motion, so it may also stretch others.", "The lines are at their harmonic, transverse frequencies. Stability away from Γ wasn't calculated. Intensities are areas, averaged over directions and for a mole of the formula as it's written. A relative one has the largest as 100. Brackets give the direction of the field that is absorbed. Only the main shares of the kinetic energy are given.", "The values leave out spin–orbit coupling.", "The remaining notes are on the crystal's structure and ground state.", "r²SCAN binds monovalent Cu in oxides too weakly against divalent Cu and the metal, by about 0.1 eV for each Cu atom in our test against measurement. So it makes Cu₂O unstable against CuO and Cu, though the real one is stable.", "r²SCAN+U can choose the wrong magnetic order, or give one to a crystal that really has none."], "caution": "Some of these results are doubtful; see the notes after them.", "values": {"infrared_active_lines": 51, "strongest_line_cm-1": 550, "its_intensity_km_per_mol": 1345, "total_intensity_km_per_mol": 6263, "highest_polar_longitudinal_frequency_cm-1": 759, "lines": [{"frequency_cm-1": 110, "symmetry": "A′ (⊥ b)", "relative_intensity": 0, "raman_active": true, "kinetic_energy": "O 100%"}, {"frequency_cm-1": 134, "symmetry": "A″ (∥ b)", "relative_intensity": 0, "raman_active": true, "kinetic_energy": "Te 67%"}, {"frequency_cm-1": 134, "symmetry": "A′ (⊥ b)", "relative_intensity": 0, "raman_active": true, "kinetic_energy": "Te 67%"}, {"frequency_cm-1": 188, "symmetry": "A″ (∥ b)", "relative_intensity": 0, "raman_active": true, "kinetic_energy": "Cu 46%, Co 32%, O 20%"}, {"frequency_cm-1": 189, "symmetry": "A′ (⊥ b)", "relative_intensity": 0, "raman_active": true, "kinetic_energy": "Cu 46%, Co 32%, O 21%"}, {"frequency_cm-1": 204, "symmetry": "A″ (∥ b)", "relative_intensity": 0, "raman_active": true, "kinetic_energy": "Te 59%, Cu 20%"}, {"frequency_cm-1": 216, "symmetry": "A″ (∥ b)", "relative_intensity": 0, "raman_active": true, "kinetic_energy": "O 100%"}, {"frequency_cm-1": 235, "symmetry": "A′ (⊥ b)", "relative_intensity": 2, "raman_active": true, "kinetic_energy": "O 61%, Te 21%"}, {"frequency_cm-1": 236, "symmetry": "A″ (∥ b)", "relative_intensity": 4, "raman_active": true, "kinetic_energy": "O 64%, Te 23%"}, {"frequency_cm-1": 246, "symmetry": "A″ (∥ b)", "relative_intensity": 0, "raman_active": true, "kinetic_energy": "O 95%"}, {"frequency_cm-1": 254, "symmetry": "A′ (⊥ b)", "relative_intensity": 8, "raman_active": true, "kinetic_energy": "O 47%, Cu 40%"}, {"frequency_cm-1": 255, "symmetry": "A″ (∥ b)", "relative_intensity": 10, "raman_active": true, "kinetic_energy": "O 49%, Cu 43%"}, {"frequency_cm-1": 275, "symmetry": "A″ (∥ b)", "relative_intensity": 0, "raman_active": true, "kinetic_energy": "Cu 45%, Te 24%, O 22%"}, {"frequency_cm-1": 277, "symmetry": "A″ (∥ b)", "relative_intensity": 0, "raman_active": true, "kinetic_energy": "O 55%, Cu 28%, Te 15%"}, {"frequency_cm-1": 279, "symmetry": "A′ (⊥ b)", "relative_intensity": 0, "raman_active": true, "kinetic_energy": "O 54%, Cu 31%"}, {"frequency_cm-1": 292, "symmetry": "A″ (∥ b)", "relative_intensity": 15, "raman_active": true, "kinetic_energy": "O 79%, Te 16%"}, {"frequency_cm-1": 292, "symmetry": "A′ (⊥ b)", "relative_intensity": 19, "raman_active": true, "kinetic_energy": "O 77%, Te 18%"}, {"frequency_cm-1": 312, "symmetry": "A′ (⊥ b)", "relative_intensity": 0, "raman_active": true, "kinetic_energy": "Co 52%, O 28%"}, {"frequency_cm-1": 312, "symmetry": "A″ (∥ b)", "relative_intensity": 0, "raman_active": true, "kinetic_energy": "Co 57%, O 21%"}, {"frequency_cm-1": 319, "symmetry": "A″ (∥ b)", "relative_intensity": 0, "raman_active": true, "kinetic_energy": "Co 58%, Cu 21%, O 20%"}, {"frequency_cm-1": 326, "symmetry": "A′ (⊥ b)", "relative_intensity": 0, "raman_active": true, "kinetic_energy": "Cu 59%, Te 33%"}, {"frequency_cm-1": 328, "symmetry": "A′ (⊥ b)", "relative_intensity": 6, "raman_active": true, "kinetic_energy": "O 73%"}, {"frequency_cm-1": 336, "symmetry": "A″ (∥ b)", "relative_intensity": 25, "raman_active": true, "kinetic_energy": "Co 51%, O 19%, Cu 17%"}, {"frequency_cm-1": 336, "symmetry": "A′ (⊥ b)", "relative_intensity": 18, "raman_active": true, "kinetic_energy": "Co 42%, O 38%"}, {"frequency_cm-1": 357, "symmetry": "A′ (⊥ b)", "relative_intensity": 3, "raman_active": true, "kinetic_energy": "O 64%, Co 24%"}, {"frequency_cm-1": 360, "symmetry": "A′ (⊥ b)", "relative_intensity": 4, "raman_active": true, "kinetic_energy": "O 41%, Co 39%"}, {"frequency_cm-1": 382, "symmetry": "A″ (∥ b)", "relative_intensity": 0, "raman_active": true, "kinetic_energy": "O 99%"}, {"frequency_cm-1": 494, "symmetry": "A″ (∥ b)", "relative_intensity": 4, "raman_active": true, "kinetic_energy": "O 93%"}, {"frequency_cm-1": 494, "symmetry": "A′ (⊥ b)", "relative_intensity": 4, "raman_active": true, "kinetic_energy": "O 93%"}, {"frequency_cm-1": 537, "symmetry": "A″ (∥ b)", "relative_intensity": 0, "raman_active": true, "kinetic_energy": "O 93%", "motion": "stretches Co–O"}, {"frequency_cm-1": 538, "symmetry": "A′ (⊥ b)", "relative_intensity": 0, "raman_active": true, "kinetic_energy": "O 93%", "motion": "stretches Co–O"}, {"frequency_cm-1": 550, "symmetry": "A′ (⊥ b)", "relative_intensity": 100, "raman_active": true, "kinetic_energy": "O 76%, Co 15%", "motion": "stretches Co–O"}, {"frequency_cm-1": 553, "symmetry": "A′ (⊥ b)", "relative_intensity": 37, "raman_active": true, "kinetic_energy": "O 88%", "motion": "stretches Co–O"}, {"frequency_cm-1": 554, "symmetry": "A″ (∥ b)", "relative_intensity": 11, "raman_active": true, "kinetic_energy": "O 93%", "motion": "stretches Co–O"}, {"frequency_cm-1": 559, "symmetry": "A″ (∥ b)", "relative_intensity": 0, "raman_active": true, "kinetic_energy": "O 95%"}, {"frequency_cm-1": 573, "symmetry": "A′ (⊥ b)", "relative_intensity": 1, "raman_active": true, "kinetic_energy": "O 99%"}, {"frequency_cm-1": 594, "symmetry": "A′ (⊥ b)", "relative_intensity": 5, "raman_active": true, "kinetic_energy": "O 97%"}, {"frequency_cm-1": 607, "symmetry": "A′ (⊥ b)", "relative_intensity": 0, "raman_active": true, "kinetic_energy": "O 92%", "motion": "stretches Te–O"}, {"frequency_cm-1": 607, "symmetry": "A″ (∥ b)", "relative_intensity": 0, "raman_active": true, "kinetic_energy": "O 87%"}, {"frequency_cm-1": 608, "symmetry": "A″ (∥ b)", "relative_intensity": 0, "raman_active": true, "kinetic_energy": "O 90%", "motion": "stretches Te–O"}, {"frequency_cm-1": 625, "symmetry": "A″ (∥ b)", "relative_intensity": 2, "raman_active": true, "kinetic_energy": "O 97%", "motion": "stretches Te–O"}, {"frequency_cm-1": 625, "symmetry": "A′ (⊥ b)", "relative_intensity": 2, "raman_active": true, "kinetic_energy": "O 97%", "motion": "stretches Te–O"}, {"frequency_cm-1": 635, "symmetry": "A″ (∥ b)", "relative_intensity": 0, "raman_active": true, "kinetic_energy": "O 80%, Co 19%", "motion": "stretches Co–O"}, {"frequency_cm-1": 661, "symmetry": "A″ (∥ b)", "relative_intensity": 88, "raman_active": true, "kinetic_energy": "O 89%", "motion": "stretches Te–O"}, {"frequency_cm-1": 663, "symmetry": "A′ (⊥ b)", "relative_intensity": 83, "raman_active": true, "kinetic_energy": "O 89%", "motion": "stretches Te–O"}, {"frequency_cm-1": 673, "symmetry": "A′ (⊥ b)", "relative_intensity": 4, "raman_active": true, "kinetic_energy": "O 99%", "motion": "stretches Te–O"}, {"frequency_cm-1": 684, "symmetry": "A″ (∥ b)", "relative_intensity": 0, "raman_active": true, "kinetic_energy": "O 99%", "motion": "stretches Te–O and Co–O"}, {"frequency_cm-1": 742, "symmetry": "A″ (∥ b)", "relative_intensity": 0, "raman_active": true, "kinetic_energy": "O 93%", "motion": "stretches Te–O"}, {"frequency_cm-1": 743, "symmetry": "A′ (⊥ b)", "relative_intensity": 2, "raman_active": true, "kinetic_energy": "O 97%", "motion": "stretches Te–O"}, {"frequency_cm-1": 745, "symmetry": "A′ (⊥ b)", "relative_intensity": 2, "raman_active": true, "kinetic_energy": "O 99%", "motion": "stretches Te–O and Co–O"}, {"frequency_cm-1": 759, "symmetry": "A″ (∥ b)", "relative_intensity": 0, "raman_active": true, "kinetic_energy": "O 99%", "motion": "stretches Te–O and Co–O"}]}, "structure": {"cell": {"a": 4.482, "b": 4.497, "c": 9.972, "beta": 116.64}, "sites": [["Cu", "2a", 0, 0.2505, 0], ["Co", "2a", 0.3322, 0.2498, 0.3323], ["Te", "2a", 0.6652, 0.2497, 0.6666], ["O", "2a", 0.0248, 0.0517, 0.8301], ["O", "2a", 0.3016, 0.4367, 0.4981], ["O", "2a", 0.3643, 0.0587, 0.1689], ["O", "2a", 0.6264, 0.4419, 0.8304], ["O", "2a", 0.6879, 0.0583, 0.4984], ["O", "2a", 0.97, 0.442, 0.169]], "relaxed_in": "r²SCAN+U (U = 2.3 eV on Co)", "starting_structure": "a calculated one from the Alexandria database"}, "ground_state": {"method": "r²SCAN+U", "program": "dft", "energy_above_hull_meV_per_atom": 11, "magnetic_order": "antiferromagnetic"}, "notes_on_the_results": {"notes": ["The second strongest line, at 661 cm⁻¹, is 88% as strong as the strongest, so a small error could make them change places.", "The Born charges, as means over directions and each element's atoms, are 2.92 for Cu, 2.51 for Co, 6.07 for Te and −1.92 for O. A line's dipole needn't follow from the mean Born charges, since their principal values run from 1.92 to 3.67 for Cu, from 1.18 to 3.72 for Co, from 4.54 to 7.72 for Te and from −2.95 to −0.94 for O.", "The remaining notes are on the crystal's structure and ground state.", "The crystal's structure is within 0.1 Å of space group P4_2nm.", "The crystal's relaxation began in space group P4_2nm with 18 atoms in the primitive cell, and didn't keep that symmetry.", "A non-collinear magnetic order, of which none was calculated, is likely to be lower.", "Against the structure on which the magnetic orders were first compared, the lowest one's relaxation strains the crystal by up to 1.1% and shifts atoms by up to 0.11 Å.", "The crystal has moments on Cu, which has no U, and in our tests on such compounds the gap in r²SCAN+U was typically a third of HSE06's."]}, "run_times": {"this_property": ["r²SCAN+U finite-difference Γ-point phonons with their ground state (36 atoms, 72 k-points, spin-polarised): 89 min on 16 vCPUs (Intel Xeon).", "r²SCAN+U single point with Berry-phase polarisation, 55 runs (36 atoms, 225 k-points, spin-polarised): 2.0 to 11 min each on 16 vCPUs (Intel Xeon), summing to 4.4 h.", "HSE06 single point (36 atoms, 24 k-points, spin-polarised): 66 min on 16 vCPUs (Intel Xeon).", "HSE06 DFPT permittivity and Born charges with their ground state (36 atoms, 24 k-points, further k-points of its own for the field's response, spin-polarised): 26 min on 32 vCPUs (Intel Xeon).", "Together these used 125 vCPU-hours."]}}